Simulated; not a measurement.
{"material": "amorphous SiO₂/largely crystalline HfO₂ with an oxide layer of 75% P and 25% Al", "family": "dipole layers between amorphous silica and largely crystalline hafnia", "design": {"dopant": "P", "codopant": "Al", "share": 25}, "added_cations_1e14_per_cm2": {"Al": 1.81, "P": 5.44}, "method": "Learned potentials made this structure. NEP89 quenched the two films, and PET-MAD relaxed them, and then, with every mass set to 25 u, melted the middle of the stack at 5000 K, held it at 3200 K for 4.5 ps, cooled it to 1400 K in 9 ps and then to 100 K, and relaxed it. r²SCAN at 500 eV (PAW, Γ point, dipole correction) then relaxed it for up to 12 steps, towards 0.12 eV/Å. Atoms tagged 0 stayed where the potentials put them, and those tagged 2 moved as one body. The undoped stacks' and crystalline oxides' values were calculated beforehand in the DFT code, with the same PAW files. A threshold shift is the vacuum step of a blank, which is the same stack with a layer of HfO₂, less this stack's. In trials with P alone, no chain of bonds joined the silica to the hafnia in 3 of 16 cells. The shift of such a cell is that of two separate faces with the oxide between them, and not of a bonded gate stack.", "check_against_measurements": "This method missed its check: for six elements, differences between mean shifts were 0.32 V off, where 0.25 was allowed and predicting no change gives 0.44. That supports a large change's direction, and not its size. The other quantities are unchecked. Measured with Al alone, in other stacks: +40 mV for each 10¹⁴/cm² (Suarez-Segovia et al., IEEE Electron Device Letters), and +0.12 V for 0.56 nm of its oxide (Zheng et al., IEEE Transactions on Electron Devices, 2022). No measured shift was compared for P.", "limits": "There is no silicon channel, gate metal or fixed charge, and the layer was put at the interface by hand. The potentials have no explicit long-range electrostatics. PET-MAD's energies favour large dipoles more than r²SCAN's do, so it probably exaggerates differences between layers. The slab's free faces can set its gap. The melt's height is fixed by an assumed volume for each oxide, which the added thickness mostly repeats.", "note": "This is one small glass. Its step scatters from glass to glass by 0.6 to 1.2 V, depending on the layer, so only the mean of many is a prediction. A state's shares are as the DFT code divides it among the atoms, and another division would give other shares.", "zero_of_the_shifts": "The blank only adds HfO₂ to HfO₂, which should shift nothing, yet its vacuum step lies 0.26 ± 0.05 V from that of the stack with no layer, for an unknown cause. So the zero of these shifts is unsure by about that much, and those from the blank were mostly more negative than the measured ones.", "threshold_shift_of_all_cells_V": {"mean": -0.291, "standard_error": 0.093, "cells": 126, "mean_from_the_stack_with_no_layer": -0.027}, "r2SCAN": {"vacuum_step_hafnia_less_silica_eV": -1.039, "slab_gap_eV": 4.353, "highest_filled_state_shares": {"Si": 0.0, "O": 0.96, "Hf": 0.04, "P": 0.0, "Al": 0.0}, "lowest_empty_state_shares": {"Si": 0.0, "O": 0.39, "Hf": 0.61, "P": 0.0, "Al": 0.0}, "threshold_shift_V": -1.363, "largest_force_left_eV_per_angstrom": 0.26, "dopants": {"Al": {"effective_coordination_number": 4.48, "oxygen_bond_angstrom": 1.805, "share_of_its_oxygens_on_Si": 0.22, "share_of_its_oxygens_on_Hf": 0.33}, "P": {"effective_coordination_number": 3.94, "oxygen_bond_angstrom": 1.537, "share_of_its_oxygens_on_Si": 0.21, "share_of_its_oxygens_on_Hf": 0.58}}, "Si_O_Si_bridges": 44, "oxygens_on_one_Si": 8, "O_O_bonds": 0}, "structure_from_the_learned_potentials": {"cell_angstrom": [10.5, 10.5, 30.0], "elements": "Si O O O O O Si Si Si O O Si O O O O Si O Si O O Si Si O O O Si O O Si O O Si Si O Si O Si O O Si Si Si O O O O O Si O O O O O O O O O Si O O O Si O Si O Si O O O Si O Hf Hf Hf O O O O O O O O O O O O Hf Hf Hf O O Hf Hf Hf O Hf Hf O Hf Hf O O O O O Hf O O O Hf Hf O Hf O O O Hf O Hf O O O O O O O O Hf O O O O O O Hf Hf Hf O Hf O O O O O O P O O O P P P O O O O O Al Al P O O O O O P O O O", "tags": "11100010111010010101100000010100011110001100100101010010101101101001010122221122211221111112112221212121112211112111221221111222221221212221112211111111111111111111111111", "positions_angstrom": [[0.29, 4.942, 10.423], [9.309, 5.163, 9.805], [3.987, 0.492, 9.434], [1.648, 9.165, 5.688], [3.771, 7.743, 5.31], [7.476, 1.032, 5.951], [3.631, 3.719, 12.273], [8.667, 5.42, 8.364], [8.949, 4.726, 12.651], [1.488, 9.603, 12.143], [3.752, 2.598, 11.121], [5.131, 8.196, 6.097], [9.344, 9.775, 12.304], [7.151, 5.95, 8.244], [3.136, 3.356, 7.254], [5.839, 7.476, 12.301], [9.757, 3.975, 6.342], [0.083, 3.14, 14.71], [4.71, 3.02, 7.226], [2.598, 3.274, 13.369], [10.218, 4.209, 11.808], [0.182, 9.459, 6.304], [2.316, 7.725, 6.006], [6.136, 0.165, 7.973], [9.752, 8.157, 5.967], [8.655, 4.036, 7.53], [6.038, 0.501, 6.414], [1.726, 1.006, 15.09], [9.465, 2.635, 5.537], [2.648, 6.515, 11.184], [4.958, 1.707, 6.288], [1.26, 6.576, 5.587], [10.224, 6.617, 6.152], [2.598, 8.852, 13.028], [5.214, 3.837, 12.839], [4.644, 1.89, 10.029], [9.525, 5.287, 14.084], [5.891, 5.716, 7.256], [1.317, 1.88, 8.555], [0.708, 3.971, 7.059], [5.547, 10.414, 9.454], [7.115, 6.808, 12.992], [0.189, 0.71, 8.714], [9.818, 6.382, 7.723], [6.722, 9.909, 12.764], [0.458, 9.828, 7.88], [9.933, 0.17, 5.588], [6.043, 1.151, 10.468], [9.016, 1.282, 6.305], [3.376, 5.11, 11.506], [6.062, 6.858, 6.081], [0.007, 0.323, 10.251], [9.345, 1.273, 7.925], [4.539, 5.926, 8.147], [3.414, 7.342, 10.002], [2.402, 7.455, 7.617], [7.997, 7.897, 13.766], [9.585, 5.311, 5.414], [0.202, 0.073, 11.846], [2.702, 7.315, 12.566], [4.741, 8.423, 7.668], [4.094, 9.468, 12.69], [8.184, 9.509, 13.387], [5.104, 2.772, 8.77], [5.536, 9.066, 12.036], [5.697, 9.625, 5.591], [1.774, 3.389, 8.124], [1.068, 6.293, 10.843], [5.662, 4.224, 6.656], [8.105, 5.961, 12.022], [3.788, 7.325, 8.424], [5.673, 9.106, 10.393], [4.494, 4.562, 24.25], [7.994, 9.815, 24.268], [6.244, 1.898, 23.153], [7.994, 0.783, 22.876], [2.996, 9.614, 20.594], [7.996, 0.489, 19.442], [6.246, 8.52, 24.637], [4.495, 3.309, 22.665], [7.998, 8.564, 22.683], [7.898, 8.218, 18.708], [1.964, 9.405, 17.026], [6.242, 5.71, 24.683], [6.241, 0.464, 24.689], [6.714, 9.888, 16.756], [5.83, 2.14, 20.912], [1.395, 0.152, 20.731], [4.73, 8.756, 20.453], [6.583, 6.549, 19.075], [6.422, 7.46, 20.944], [4.494, 0.782, 22.868], [10.074, 4.992, 18.18], [1.244, 3.463, 20.611], [4.494, 9.817, 24.265], [0.994, 0.783, 22.869], [0.994, 4.564, 24.255], [6.871, 4.182, 17.017], [4.496, 8.562, 22.682], [6.168, 1.109, 19.312], [7.992, 4.562, 24.254], [6.496, 5.666, 14.022], [2.744, 0.466, 24.686], [5.926, 4.942, 19.985], [6.25, 9.976, 20.743], [9.692, 7.383, 20.993], [2.746, 7.152, 23.162], [9.74, 3.27, 24.628], [10.314, 1.909, 20.92], [3.853, 2.994, 18.86], [4.563, 3.774, 20.644], [8.775, 9.251, 16.559], [9.747, 8.523, 24.639], [8.174, 9.084, 20.496], [6.507, 2.57, 17.994], [9.658, 3.119, 18.569], [7.995, 6.038, 22.87], [9.743, 1.901, 23.157], [0.156, 6.926, 18.702], [9.746, 7.154, 23.163], [2.746, 5.711, 24.683], [1.375, 0.983, 18.786], [10.079, 9.888, 20.25], [4.642, 7.363, 18.96], [2.549, 1.888, 21.084], [2.745, 3.271, 24.621], [0.989, 3.31, 22.671], [9.745, 0.466, 24.69], [2.744, 1.9, 23.152], [7.994, 3.311, 22.668], [8.107, 5.356, 18.231], [9.744, 5.711, 24.683], [0.996, 6.035, 22.869], [3.555, 5.113, 17.534], [0.994, 8.561, 22.681], [9.794, 1.227, 18.96], [0.994, 9.817, 24.264], [6.245, 7.153, 23.162], [6.243, 3.268, 24.622], [2.419, 0.845, 16.827], [2.81, 4.579, 20.973], [5.845, 5.941, 17.168], [4.495, 6.036, 22.864], [2.744, 8.523, 24.635], [6.127, 3.521, 15.146], [9.675, 0.209, 17.238], [2.951, 3.793, 17.874], [2.728, 2.896, 16.678], [7.705, 3.67, 13.096], [0.249, 5.142, 16.258], [5.211, 9.731, 16.977], [6.366, 4.123, 13.798], [0.411, 6.76, 20.216], [2.138, 8.767, 14.597], [4.748, 8.359, 16.54], [8.576, 10.109, 14.809], [1.433, 4.2, 9.516], [4.96, 10.027, 18.531], [1.313, 2.178, 13.884], [4.122, 6.798, 17.282], [9.912, 4.344, 15.277], [1.78, 7.135, 20.656], [8.62, 3.95, 15.992], [2.444, 7.08, 16.435], [0.08, 8.176, 16.0], [1.581, 4.029, 18.568], [1.625, 8.298, 16.029], [0.052, 5.183, 20.323], [0.445, 1.45, 12.584], [4.364, 0.342, 16.335]]}, "structure_after_r2SCAN": {"cell_angstrom": [10.5, 10.5, 30.0], "elements": "Si O O O O O Si Si Si O O Si O O O O Si O Si O O Si Si O O O Si O O Si O O Si Si O Si O Si O O Si Si Si O O O O O Si O O O O O O O O O Si O O O Si O Si O Si O O O Si O Hf Hf Hf O O O O O O O O O O O O Hf Hf Hf O O Hf Hf Hf O Hf Hf O Hf Hf O O O O O Hf O O O Hf Hf O Hf O O O Hf O Hf O O O O O O O O Hf O O O O O O Hf Hf Hf O Hf O O O O O O P O O O P P P O O O O O Al Al P O O O O O P O O O", "tags": "11100010111010010101100000010100011110001100100101010010101101101001010122221122211221111112112221212121112211112111221221111222221221212221112211111111111111111111111111", "positions_angstrom": [[0.375, 4.925, 10.431], [9.416, 5.191, 9.767], [4.17, 0.524, 9.675], [1.648, 9.165, 5.688], [3.771, 7.743, 5.31], [7.476, 1.032, 5.951], [3.887, 3.934, 12.334], [8.667, 5.42, 8.364], [9.069, 4.681, 12.621], [1.811, 9.799, 12.083], [4.11, 2.736, 11.277], [5.131, 8.196, 6.097], [9.682, 9.882, 12.427], [7.151, 5.95, 8.244], [3.136, 3.356, 7.254], [6.091, 7.531, 12.262], [9.757, 3.975, 6.342], [0.343, 3.298, 14.791], [4.71, 3.02, 7.226], [2.67, 3.636, 13.266], [10.253, 4.083, 11.716], [0.182, 9.459, 6.304], [2.316, 7.725, 6.006], [6.136, 0.165, 7.973], [9.752, 8.157, 5.967], [8.655, 4.036, 7.53], [6.038, 0.501, 6.414], [2.354, 1.438, 15.024], [9.465, 2.635, 5.537], [2.784, 6.585, 11.232], [4.958, 1.707, 6.288], [1.26, 6.576, 5.587], [10.224, 6.617, 6.152], [2.93, 9.035, 12.941], [5.361, 3.981, 13.13], [4.845, 1.963, 10.124], [9.838, 5.38, 13.884], [5.891, 5.716, 7.256], [1.317, 1.88, 8.555], [0.708, 3.971, 7.059], [5.736, 10.495, 9.513], [7.369, 6.842, 12.92], [0.189, 0.71, 8.714], [9.818, 6.382, 7.723], [7.053, 9.93, 12.814], [0.458, 9.828, 7.88], [9.933, 0.17, 5.588], [6.31, 1.277, 10.413], [9.016, 1.282, 6.305], [3.717, 5.291, 11.485], [6.062, 6.858, 6.081], [0.098, 0.379, 10.276], [9.345, 1.273, 7.925], [4.539, 5.926, 8.147], [3.434, 7.426, 9.992], [2.402, 7.455, 7.617], [8.384, 7.874, 13.57], [9.585, 5.311, 5.414], [0.464, 0.205, 11.864], [2.849, 7.467, 12.567], [4.741, 8.423, 7.668], [4.424, 9.574, 12.553], [8.511, 9.502, 13.447], [5.104, 2.772, 8.77], [5.883, 9.132, 12.021], [5.697, 9.625, 5.591], [1.774, 3.389, 8.124], [1.213, 6.206, 10.969], [5.662, 4.224, 6.656], [8.196, 5.862, 11.935], [3.788, 7.325, 8.424], [6.044, 9.186, 10.381], [5.52, 5.236, 24.081], [9.02, 10.488, 24.099], [7.269, 2.572, 22.984], [9.02, 1.456, 22.707], [3.939, 10.277, 20.661], [9.0, 1.118, 19.466], [7.271, 9.194, 24.468], [5.521, 3.983, 22.496], [9.023, 9.238, 22.514], [8.892, 8.83, 18.562], [2.8, 9.983, 16.932], [7.267, 6.383, 24.514], [7.266, 1.137, 24.52], [7.471, 10.683, 17.114], [6.806, 2.7, 20.741], [2.364, 0.84, 20.588], [5.599, 9.34, 20.334], [7.507, 7.187, 18.923], [7.364, 7.964, 20.8], [5.52, 1.456, 22.699], [10.92, 5.658, 17.982], [2.247, 4.167, 20.414], [5.519, 10.49, 24.096], [2.019, 1.457, 22.7], [2.019, 5.237, 24.086], [7.368, 4.793, 17.138], [5.522, 9.236, 22.512], [7.125, 1.552, 19.172], [9.018, 5.236, 24.084], [6.759, 5.831, 14.071], [3.77, 1.14, 24.517], [6.761, 5.359, 19.349], [7.212, 10.45, 20.559], [10.672, 8.039, 20.836], [3.771, 7.826, 22.993], [10.766, 3.944, 24.46], [11.346, 2.576, 20.744], [4.624, 3.575, 18.624], [5.496, 4.251, 20.385], [9.579, 9.695, 16.728], [10.773, 9.196, 24.47], [9.201, 9.715, 20.397], [7.394, 3.065, 17.985], [10.706, 3.771, 18.407], [9.02, 6.711, 22.701], [10.769, 2.574, 22.988], [1.04, 7.556, 18.546], [10.771, 7.827, 22.994], [3.771, 6.385, 24.514], [2.287, 1.613, 18.616], [11.078, 10.526, 20.12], [5.513, 7.939, 18.876], [3.59, 2.589, 20.897], [3.771, 3.944, 24.452], [2.015, 3.984, 22.502], [10.771, 1.139, 24.521], [3.77, 2.573, 22.982], [9.019, 3.984, 22.499], [8.962, 5.948, 18.089], [10.769, 6.384, 24.514], [2.021, 6.709, 22.7], [4.729, 5.578, 17.156], [2.02, 9.235, 22.512], [10.72, 1.874, 18.797], [2.02, 10.491, 24.095], [7.27, 7.827, 22.992], [7.268, 3.942, 24.453], [3.223, 1.448, 16.685], [3.846, 5.229, 20.777], [6.8, 6.828, 16.997], [5.521, 6.709, 22.696], [3.77, 9.197, 24.466], [6.418, 3.838, 15.421], [10.447, 0.809, 17.108], [3.824, 4.434, 17.605], [3.408, 3.52, 16.472], [7.855, 3.716, 13.269], [0.68, 5.516, 15.975], [5.96, 10.439, 17.016], [6.573, 4.284, 14.012], [1.37, 7.393, 20.04], [2.714, 9.119, 14.552], [5.569, 9.084, 16.481], [8.865, 9.977, 14.928], [1.52, 4.218, 9.505], [5.531, 10.691, 18.54], [1.563, 2.421, 13.852], [5.05, 7.443, 17.163], [10.242, 4.61, 15.187], [2.745, 7.788, 20.426], [8.953, 4.386, 15.946], [3.275, 7.625, 16.487], [0.848, 8.656, 16.143], [2.558, 4.948, 18.332], [2.39, 8.804, 16.062], [1.01, 5.835, 20.201], [0.709, 1.579, 12.61], [5.187, 1.039, 16.27]]}, "run_times": ["melt and quench of 2 cells with the learned potential PET-MAD, 64 runs (170 atoms): 2,314 to 6,516 s each on 4 vCPUs (AMD EPYC, Intel Xeon).", "r²SCAN relaxation, 128 runs (170 atoms): 113 to 1,440 s each on 16 vCPUs (AMD EPYC, Intel Xeon).", "HSE06 single point, 3 runs (170 atoms): 576 to 967 s each on 16 vCPUs (AMD EPYC, Intel Xeon)."]}